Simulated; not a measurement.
{"formula": "Rb2Np3O8(TeO3)2", "space_group": "P-1", "property": "Bader charges", "method": {"name": "r²SCAN+U (U = 1 eV on Np), with Bader's analysis of the density", "program": "our DFT code", "known_error": "In our tests on over 100 crystals, our DFT code's and VASP's mean charges of an element differed by 0.01 e in the median, and by about 0.3 e at most, in perchlorates, where our DFT code's match a calculation with all the electrons."}, "notes": ["Sites are numbered by element in the order of the structure's list, and are given only where an element's atoms differ by 0.05 e or more.", "A Bader charge is not an oxidation state: in a salt it's usually smaller, and in an alloy it also counts how the atoms share the space.", "Our own script averages the atoms' charges, and gives any maximum of the density on a bond between two like atoms of a non-metal or metalloid to those atoms.", "The values leave out spin–orbit coupling.", "The remaining notes are on the crystal's structure and ground state.", "The ground state's moments on neptunium are the spins alone, without the orbital moments that spin–orbit coupling brings. The real moments on neptunium, and their order, may be quite different, or they may vanish.", "With spin–orbit coupling a gap in r²SCAN+U is usually too narrow, so it needn't be nearer the real one than the gap without.", "r²SCAN+U can choose the wrong magnetic order, or give one to a crystal that really has none."], "caution": "The crystal's structure or ground state is in some doubt; see the notes after the results.", "structure": {"cell": {"a": 6.962, "b": 7.126, "c": 8.242, "alpha": 106.13, "beta": 100.44, "gamma": 99.63}, "sites": [["Rb", "2i", 0.291, 0.6155, 0.1725], ["Np", "1a", 0, 0, 0], ["Np", "2i", 0.4017, 0.8259, 0.7694], ["Te", "2i", 0.1502, 0.3155, 0.4747], ["O", "2i", 0.0299, 0.7755, 0.746], ["O", "2i", 0.0404, 0.2064, 0.9152], ["O", "2i", 0.1963, 0.5903, 0.4972], ["O", "2i", 0.3184, 0.9909, 0.0305], ["O", "2i", 0.3652, 0.2634, 0.3773], ["O", "2i", 0.3856, 0.0295, 0.6863], ["O", "2i", 0.404, 0.6124, 0.8448]], "relaxed_in": "r²SCAN+U (U = 1 eV on Np)", "starting_structure": "a guess, made by putting other elements into another crystal's structure, and relaxing or resizing it with learned potentials"}, "values": {"mean_charges_e": {"Rb": 0.9, "Np": 2.9, "Te": 2.38, "O": -1.09}, "charges_of_unlike_sites_e": {"O1": -1.24, "O2": -0.94, "O3": -1.22, "O4": -1.15, "O5": -1.23, "O6": -0.9, "O7": -0.95}, "mean_basin_volumes_Å3": {"Rb": 26.5, "Np": 14.3, "Te": 22.5, "O": 16.3}}, "ground_state": {"method": "r²SCAN+U", "program": "our DFT code", "energy_above_hull_meV_per_atom": 0, "magnetic_order": "antiferromagnetic"}, "notes_on_the_results": {"notes": ["The remaining notes are on the crystal's structure and ground state.", "The ground state's band edges weren't searched for again with spin–orbit coupling, so its gap with that may be too wide."]}, "run_times": {"this_property": ["Our DFT code, r²SCAN+U single point with Bader charges (42 atoms, 60 k-points, spin-polarised): 5.2 min on 16 vCPUs (Intel Xeon)."]}}